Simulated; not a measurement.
{"film": "amorphous In–Zn oxide (In:Zn = 1:1)", "defect": "one H in an oxygen vacancy", "method": "Plane-wave PAW DFT in VASP 6.6.1, with the potentials In_d, Ga_d_GW, Zn, O and H, at 450 eV, in a periodic amorphous cell of about 72 metal atoms, made self-consistent at the one k-point (¼, ¼, ¼). Each run begins with a rough one in PBEsol, which in a charged cell gives a BRMIX warning, as it starts from neutral atoms. Every run is a single point at a structure that r²SCAN relaxed in our DFT code, in a cell that a learned potential had quenched. A defect's structure is a minimum from a search about one site. It needn't be the lowest there, nor its charge the stable one. The cell has one defect for about 100 O, and a uniform background cancels any charge. Its O are matched to the perfect film's by the least movement, which also names any vacant site, and a distance from the defect is from the nearest of that site and its H. r²SCAN and LAK are meta-GGAs, and HSE06 is a screened hybrid. A quadrupole coupling, as NMR sees it, is C_Q = eQV_zz/h, where V_zz is the largest principal value in size of the electric field gradient at the nucleus, with the atoms at rest and no spin. η is that tensor's asymmetry, from 0 to 1, and near 1 the sign of C_Q means little. Q is 2.85783 for ²H, −25.58 for ¹⁷O, 772 for ¹¹⁵In, 107 for ⁷¹Ga and 122 for ⁶⁷Zn, in mb (Pyykkö, Mol. Phys. 116, 1328, 2018), the last good to 8%. The cores are frozen, so their polarisation is left out. The atoms described are any H, any hydroxyl's O, the nearest metal to any H on metal and, where electrons are trapped, the nearby metal or pair of metals whose spheres gain most s electrons in r²SCAN. Beside an H, those must also match the metals that hold the electrons in our DFT code. If that leaves no O or no metal, the most changed one is added, which is that within 4 Å whose 1s level the defect moves most, up or down. In, Ga and Zn count as bonded to O within 2.65, 2.35 and 2.5 Å, and to H within 2.45, 2.2 and 2.25, and H to O within 1.3.", "film's_making": "The film is modelled by 7 cubic, periodic and stoichiometric cells of 162 atoms, with no surface and no hydrogen of their own. A learned potential cooled each from a melt, at 10 K/ps from 1,900 to 700 K, at no pressure. 5 more of this film's cells were dropped for beginning to crystallise. r²SCAN relaxed the cells to zero pressure, though a cube keeps a shear stress of about 1 GPa, and aged them: it put a vacancy (neutral, and +2) or a proton at each O, or a hydride beside each metal atom, relaxed, undid that and relaxed again, and kept any form that was over 0.04 eV lower with no O–O or metal–metal bond. A wider search can still find lower ones. A sputtered or ALD film isn't made so, and its structure may differ.", "known_errors": "Against PySCF's r²SCAN with all electrons in 11 small molecules, the gradients at In, Ga and Zn were on average 10 to 12% too small with the usual potentials, and 2 to 4% with semicore ones, which free the next s and p shells. With either they were about 4% too small at O, and 3% too large at H. In four cells of amorphous InGaZnO₄, semicore potentials raised In's by 10%, Ga's by 9% and Zn's by 4%. No value here is corrected for that. In five defects' cells with the usual potentials, a cutoff of 600 eV or four k-points moved an element's in r²SCAN by under 1% on average. No larger cell was tried, and no second code has repeated a film.", "lab_check": "Against seven measured couplings of Zn, Ga and O in crystalline oxides and hydroxides, r²SCAN's median miss was 20%, which misses our bar of 15%, LAK's 20% and HSE06's 18%. r²SCAN's were 20 to 26% too small at three Ga, 43% at the one Zn, and up to 17% too large at three O. With semicore potentials, which we tried afterwards, its median miss was 18%. We found none at In or H, or in a film.", "series": "Quadrupole couplings: single H atoms in oxygen vacancies in amorphous In–Zn oxide (In:Zn = 1:1)", "cell": {"name": "cell 6, site 132", "atoms_with_no_defect": "In36 Zn36 O90", "side_Å": 12.78, "film's_density_g/cm³": 6.32}, "charge": "−1", "hydrogen_is": "H on metal", "metals_about_the_vacant_site_in_the_perfect_film": "InZn3", "atoms_within_4_Å_of_the_defect_or_described_below,_by_their_numbers_in_this_cell,_xyz_in_Å": "the vacant site: -0.29 0.21 -0.67; H 161: 0.00 0.00 0.00; In 31: -0.52 -1.60 0.70; Zn 45: -0.02 2.05 0.45; Zn 38: -0.31 1.03 -2.67; Zn 63: -2.39 0.63 -1.35; O 109: 0.10 2.55 -1.47; In 8: 2.56 0.12 0.03; O 128: 1.78 -0.85 1.71; Zn 55: -1.03 -1.41 -2.64; O 138: -0.52 1.55 2.27; O 134: 1.98 2.07 0.52; O 140: -1.46 -2.51 -1.12; O 102: -2.77 1.77 0.18; O 73: -2.59 -1.25 1.16; In 25: 0.63 0.06 3.26; O 95: -2.31 1.63 -3.00; O 132: -0.53 -1.84 2.87; O 137: 2.93 -1.69 -1.06; Zn 66: -2.59 1.27 2.07; O 92: 0.49 -3.44 0.72; O 127: 2.95 0.99 -1.93; Zn 52: 2.16 2.86 -1.47; O 149: 0.83 0.81 -4.27; O 159: -4.07 -0.38 -1.29", "about_this_form": ["A wider search in r²SCAN has since found a lower form at this site and charge.", "In r²SCAN this form's highest filled level lies over the conduction edge or within 0.3 eV of it, so in a larger cell the band may take its electrons.", "Its H is bonded as at charge +1, and metals nearby trap the two further electrons. Except in Ga-rich films with no In, such forms nearly always lie over their site's form at +1 in HSE06, even with the Fermi level at the conduction edge."], "nuclei": [{"nucleus": "²H of atom 161", "is": "an H on metal", "neighbours_(and_how_many_O_each_metal_has)": "In at 1.82 Å (5 O), Zn at 2.10 Å (4 O); nearest O at 2.61 and 2.80 Å", "C_Q_MHz": {"r²SCAN": 0.048, "LAK": 0.05, "HSE06": 0.05}, "η": {"r²SCAN": 0.13, "LAK": 0.12, "HSE06": 0.15}}, {"nucleus": "¹⁷O of atom 109", "is": "the most changed O within 4 Å", "neighbours_(and_how_many_O_each_metal_has)": "Zn at 1.98 Å (4 O), Zn at 1.98 Å (3 O), Zn at 2.08 Å (6 O), In at 2.23 Å (6 O)", "from_the_defect_Å": 2.5, "in_the_perfect_film": "Zn at 1.93 Å (4 O), Zn at 2.05 Å (5 O), Zn at 2.05 Å (6 O), In at 2.12 Å (6 O)", "moved_from_there_Å": 0.29, "in_the_perfect_film_in_r²SCAN": {"C_Q_MHz": -2.66, "η": 0.49}, "C_Q_MHz": {"r²SCAN": 2.87, "LAK": 2.76, "HSE06": 2.94}, "η": {"r²SCAN": 0.74, "LAK": 0.7, "HSE06": 0.8}}, {"nucleus": "¹¹⁵In of atom 31", "is": "the nearest metal to an H on metal", "neighbours": "O at 2.10, 2.15, 2.18, 2.24 and 2.62 Å; H at 1.82 Å; nearest metal In at 3.26 Å", "from_the_defect_Å": 1.82, "in_the_perfect_film": "O at 2.14, 2.16, 2.18, 2.20, 2.24 and 2.37 Å; nearest metal Zn at 2.93 Å", "moved_from_there_Å": 0.18, "in_the_perfect_film_in_r²SCAN": {"C_Q_MHz": -110, "η": 0.36}, "C_Q_MHz": {"r²SCAN": -164, "LAK": -164, "HSE06": -168}, "η": {"r²SCAN": 0.67, "LAK": 0.66, "HSE06": 0.66}}, {"nucleus": "⁶⁷Zn of atom 55", "is": "a metal with a share of the trapped electrons", "neighbours": "O at 1.92 and 2.06 Å; nearest metal Zn at 2.54 Å", "from_the_defect_Å": 2.66, "in_the_perfect_film": "O at 1.93, 1.95, 2.01 and 2.06 Å; nearest metal In at 2.86 Å", "moved_from_there_Å": 2.18, "s_electrons_gained_in_r²SCAN": 0.15, "in_the_perfect_film_in_r²SCAN": {"C_Q_MHz": 17.6, "η": 0.57}, "C_Q_MHz": {"r²SCAN": 42.0, "LAK": 43.0, "HSE06": 43.2}, "η": {"r²SCAN": 0.47, "LAK": 0.47, "HSE06": 0.47}}, {"nucleus": "⁶⁷Zn of atom 38", "is": "a metal with a share of the trapped electrons", "neighbours": "O at 1.98, 1.98 and 2.12 Å; nearest metal Zn at 2.50 Å", "from_the_defect_Å": 2.16, "in_the_perfect_film": "O at 1.93, 1.93, 2.04 and 2.08 Å; nearest metal Zn at 2.66 Å", "moved_from_there_Å": 0.29, "s_electrons_gained_in_r²SCAN": 0.06, "in_the_perfect_film_in_r²SCAN": {"C_Q_MHz": -20.2, "η": 0.41}, "C_Q_MHz": {"r²SCAN": 20.0, "LAK": 20.6, "HSE06": 20.5}, "η": {"r²SCAN": 0.33, "LAK": 0.31, "HSE06": 0.29}}], "other_atoms_within_4_Å": {"columns": "the atom (and its neighbours), its distance from the defect in Å, C_Q in MHz in the perfect film in r²SCAN, the same here in r²SCAN, LAK and HSE06, and η here in r²SCAN", "rows": ["Zn 45 (4 O and 1 H, was 5 O) 2.10 -17.6 -27.9 -28.4 -29.1 0.93", "Zn 63 (3 O, was 4 O) 2.25 15.7 21.7 21.7 21.5 0.61", "In 8 (5 O) 2.56 325 263 262 278 0.06", "O 128 (In3Zn) 2.61 3.20 3.40 3.18 3.59 0.88", "O 138 (InZn3) 2.80 2.37 2.57 2.52 -2.75 0.99", "O 134 (InZn3) 2.92 -1.87 -1.69 -1.57 -1.80 0.82", "O 140 (In2Zn2) 2.99 -1.64 0.87 0.84 0.81 0.78", "O 102 (InZn3) 3.04 1.50 -1.91 -1.78 -2.02 0.76", "O 73 (In3) 3.10 2.30 2.37 2.16 2.57 0.06", "In 25 (5 O) 3.32 -160 -120 -119 -128 0.90", "O 95 (In2Zn2) 3.40 2.73 2.91 2.65 3.05 0.28", "O 132 (In4) 3.45 1.94 1.45 1.39 1.51 0.83", "O 137 (In3Zn, was In2Zn) 3.54 3.79 2.63 2.37 2.76 0.20", "Zn 66 (4 O) 3.55 -30.8 -31.5 -31.9 -32.9 0.24", "O 92 (In3Zn) 3.55 -3.05 3.07 2.87 3.28 0.73", "O 127 (In3Zn) 3.57 2.66 2.17 2.03 2.30 0.30", "Zn 52 (6 O) 3.70 -7.4 9.4 9.6 9.4 0.54", "O 149 (InZn3) 3.82 1.61 -0.56 0.44 -0.67 0.68", "O 159 (InZn3) 3.87 1.87 1.85 1.73 1.90 0.38"]}, "run_times": ["r²SCAN ground state, with core levels and field gradients, in VASP, 2 runs (162 atoms): 517 to 535 s each on 16 vCPUs (AMD EPYC, Intel Xeon).", "LAK ground state, with core levels and field gradients, in VASP (162 atoms): 893 s on 16 vCPUs (Intel Xeon).", "HSE06 ground state, with core levels and field gradients, in VASP (162 atoms): 1,964 s on 16 vCPUs (Intel Xeon)."]}